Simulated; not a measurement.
{"formula": "K4IBr3", "space_group": "Cmmm", "property": "band gap", "method": {"name": "HSE06, without phonons or spin–orbit coupling, but for the values that name the coupling", "program": "dft"}, "notes": ["The change that spin–orbit coupling makes to the gap is from HSE06 made self-consistent with it."], "values": {"band_gap_eV": 5.1, "gap_type": "direct", "valence_top_at": "Γ", "conduction_bottom_at": "Γ", "least_direct_gap_eV": 5.1, "band_gap_with_spin_orbit_eV": 4.86, "least_direct_gap_with_spin_orbit_eV": 4.86}, "structure": {"cell": {"a": 9.424, "b": 13.326, "c": 4.71}, "sites": [["K", "4g", 0.2378, 0, 0], ["K", "4j", 0, 0.2441, 0.5], ["I", "2c", 0.5, 0, 0.5], ["Br", "2d", 0, 0, 0.5], ["Br", "4e", 0.25, 0.25, 0]], "relaxed_in": "r²SCAN+rVV10", "starting_structure": "a calculated one from the Alexandria database"}, "ground_state": {"method": "r²SCAN+rVV10", "program": "dft", "energy_above_hull_meV_per_atom": 8, "band_gap_eV": 4.57, "band_gap_with_spin_orbit_eV": 4.35, "magnetic_order": "none"}, "notes_on_the_results": {"on_the_method": {"known_error": "In our tests on ten ionic halides to which it gave 4 to 6 eV, HSE06 was 1.1 to 2.6 eV narrower than the measured band gap."}}, "run_times": {"this_property": ["HSE06 single point with band energies (8 atoms, 16 k-points, bands at 1 k-point): 9 s on 16 vCPUs (Intel Xeon).", "HSE06 single point (8 atoms, 12 k-points): 5 s on 16 vCPUs (Intel Xeon).", "HSE06+SOC single point (8 atoms, 12 k-points): 27 s on 16 vCPUs (Intel Xeon).", "Together these used 11 vCPU-minutes."]}}